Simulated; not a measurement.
{"formula": "NpPt", "space_group": "Cmcm", "property": "surface energy and work function", "of": {"face": "(0 1 0)", "termination": "Np, with Pt at 0.46 Å beneath it as cut"}, "method": {"name": "r²SCAN on a slab", "program": "dft", "known_error": "In our r²SCAN tests on four faces of Fe and Ni, work functions were 0.25 to 1.0 eV too low, and Fe's mean surface energy matched measurement; other magnets' are untested."}, "notes": ["The slab was started in the crystal's magnetic order, and no other was tried at the face.", "Its f electrons can settle in other orbitals than the crystal's, which isn't checked directly. In our tests that moved a metal's surface energy by about 0.1 J/m², and made an oxide's far too high.", "The surface stress is rough: in our test on one face of a metal, it went from 0.8 to 1.9 N/m with the mesh and the thickness.", "The moments are sizes, for each element's outermost atoms, however deep those lie. Each is within a sphere whose radius is about 0.4 of its atom's shortest bond, so a change in that bond at the face changes the value by that alone.", "The cut breaks 11.6 Np–Pt (2.93 Å) bonds per nm², for the two new faces together.", "The slab is bare and stoichiometric. A learned potential (PET-OMat) chose its cut and starting positions, from which r²SCAN relaxed it. A reconstruction may have been missed, and no other thickness was tried.", "The values leave out spin–orbit coupling.", "The remaining notes are on the crystal's structure and ground state.", "A partly filled 5f shell has several states in r²SCAN, and a calculation can end in one that is up to 0.1 eV per atom above the lowest, with another gap and another ranking of the magnetic orders. In our tests, r²SCAN's volumes for metals with moments on uranium, plutonium or americium ran from 6% too small to 15% too large.", "The ground state's moments on neptunium are the spins alone, without the orbital moments that spin–orbit coupling brings. The real moments on neptunium, and their order, may be quite different, and in many such metals they vanish.", "DFT can miss strong correlation in the 5f bands of neptunium, so the real states at the Fermi level may be quite different.", "r²SCAN can give a metal moments that are too large, or that the real one lacks, and can choose the wrong order."], "caution": "The crystal's structure or ground state is in some doubt; see the notes after the results.", "structure": {"cell": {"a": 3.874, "b": 10.844, "c": 4.434}, "sites": [["Np", "4c", 0, 0.136, 0.25], ["Pt", "4c", 0, 0.4066, 0.25]], "relaxed_in": "r²SCAN", "starting_structure": "a calculated one from the Materials Project", "slab": {"atoms": 16, "thickness_A": 10.8, "surface_cell": {"a": 5.89, "b": 5.89, "gamma": 82.3}}}, "values": {"surface_energy_J_per_m2": 1.04, "work_function_eV": 2.78, "tensile_surface_stress_averaged_over_directions_N_per_m": 1.7, "outer_atoms_move_out_from_slab_middle_A": {"Np": -0.04}, "moment_within_spheres_of_topmost_atoms_μB": {"Np": 3.77}, "their_moment_within_spheres_in_the_crystal_μB": {"Np": 3.62}}, "ground_state": {"method": "r²SCAN", "program": "dft", "energy_above_hull_meV_per_atom": 0, "magnetic_order": "antiferromagnetic"}, "notes_on_the_results": {"notes": ["The remaining notes are on the crystal's structure and ground state.", "In its magnetic order, a distortion strains the crystal by up to 0.2% and shifts atoms by up to 0.03 Å, which is averaged out in the structure that is given.", "Spin–orbit coupling takes the ground state's density of states at the Fermi level from 0.71 to 0.87 per eV per atom. So large a change may come from a sharp peak, and is then unreliable."]}, "run_times": {"this_property": ["The learned potential PET-OMat, first guess at the structure, which DFT may not use (8 atoms): 10 s on 4 vCPUs (Intel Xeon).", "The learned potential PET-OMat, screening and relaxations of candidate slabs, 3 runs (at most 96 atoms): from 31 s (1 face) to 95 s (13 faces) on 16 vCPUs, summing to 2.6 min.", "r²SCAN relaxation in a fixed cell, with its SCF unconverged, 5 runs (spin-polarised, cell with vacuum): from 3.4 min (24 atoms, 25 k-points) to 11 min (24 atoms, 35 k-points) on 16 vCPUs, summing to 33 min.", "r²SCAN relaxation in a fixed cell, 5 runs (spin-polarised, cell with vacuum): from 28 min (16 atoms, 49 k-points, 5 steps) to 2.0 h (24 atoms, 35 k-points, 6 steps) on 32 vCPUs (Intel Xeon), summing to 6.0 h.", "r²SCAN single point, with its SCF unconverged, 7 runs (spin-polarised): from 6.8 min (8 atoms, 1,200 k-points) to 30 min (24 atoms, 64 k-points, cell with vacuum) on 16 vCPUs, summing to 2.2 h.", "r²SCAN single point, 8 runs (spin-polarised): from 15 min (8 atoms, 1,050 k-points) to 2.7 h (24 atoms, 64 k-points, cell with vacuum) on 32 vCPUs (Intel Xeon), summing to 7.7 h.", "Together these used 483 vCPU-hours.", "These runs were for 5 cuts of its faces together."]}}